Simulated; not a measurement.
{"property": "XPS core-level shifts at a defect", "host": "quartz-type GeO₂", "formula": "GeO2", "space_group": "P3_121", "defect": "N on a site of O next to P on a site of Ge", "symbol": "N_O–P_Ge(0)", "charge": 0, "series": ["Core-level shifts of P in quartz-type GeO₂", "Core-level shifts of N in quartz-type GeO₂", "Core-level shifts of the host's atoms around a guest on a site of O next to P on a site of Ge in quartz-type GeO₂"], "method": "Every value is calculated by DFT, and not measured, in the plane-wave PAW program VASP 6.6.1. The cell has 126 sites, on a lattice from r²SCAN in our DFT code, with one mean-value k-point, a cutoff of 410 eV, a finer grid for the density than usual and the PAW files Ge_d_GW, N, O and P_GW. The start is the lowest state of this charge in an earlier search of many sites, shapes and spins, in r²SCAN and HSE06. Its relaxation is in the meta-GGA r²SCAN, as a closed shell. That state's bonds, charges and core levels are used to choose at most three atoms, within 5.5 Å of the defect. On that structure, r²SCAN, the screened hybrid HSE06 and the GGA PBEsol give each one's binding energy as the difference of two total energies (ΔSCF), without and with a whole core hole. Its electron leaves the cell, the valence electrons relax, and the atoms and the other core electrons are held. The hole has no spin, and there is no spin–orbit coupling. Such an energy holds a constant of the PAW file, so only its shift is given, from a reference in the same supercell. Our own code aligns each cell with the perfect one by its far atoms' core levels, and takes out the potential of a charged defect's images, as Kumagai and Oba's point charges (Phys. Rev. B 89, 195205) in the crystal's calculated static permittivity. Bader charges are from critic2, with the smooth valence density summed in the whole density's basins, so they can differ from all-electron ones. The warm-ups start from neutral atoms' density, which in a charged cell draws a harmless warning from VASP's mixer (BRMIX).", "definitions": "A positive shift is to a higher binding energy. It's that between two peaks of one sample, with one Fermi level, in the limit of few defects. A defect that moves the Fermi level also moves all the peaks together, which isn't counted. A charged defect's own potential is counted, with no screening by free carriers or by a nearby defect of the other sign. The initial-state part is from the Kohn–Sham core level in the ground state, and the screening part is the rest, which is negative where the electrons screen the hole better than at the reference. The final state is the one that an SCF with a closed shell reached, and there are no satellites, widths or intensities. Few atoms lie beside a dilute defect, so a shift doesn't show that its peak could be seen. A small v is a vacancy.", "lab_check": "This method missed its lab check, whose mark was a mean miss of 25%. On 36 shifts of a host's atom with one or two known bonds changed, r²SCAN's mean miss was 0.63 eV, or 56% of the measured shifts' mean size (59% in HSE06 and 52% in PBEsol). Of the 34 that were measured at 0.3 eV or more, it gave 33 the right sign and 1 almost no shift, but it gave the smaller shift of Si–H in silicon the wrong sign. All are lines of O, C, Si, Ge or As, so no metal's line was checked, and none was measured at a lone defect in a bulk crystal. They are of the same bond at a surface, at an interface or in a film, where its strain, screening and charge differ. Our shift was too large in 13 of the 14 where our defect was charged (mostly O–H), and too small in 15 of the 22 where it was neutral. On 6 shifts between two forms of a guest, mostly in heavily doped or implanted samples, r²SCAN's mean miss was 2.55 eV (89%), with every sign right. Most of that miss is from two shifts in SiO₂ between forms of opposite charge, which it made about 2.5 times too large.", "known_error": "In our tests in r²SCAN, a cell about twice as large moved 35 shifts at 16 charged defects by a mean 0.02 eV (1.5% of their mean size) and at most 0.08, and 12 shifts at 6 neutral ones by a mean 0.04 eV (6%) and at most 0.15, at a deep defect in silicon. A cutoff of 600 eV with harder PAW files for the light elements moved 20 shifts by a mean 0.01 eV (0.7%). Like atoms' core levels in the perfect cells differ by up to 0.04 eV, and mostly by under 0.01, so a shift of under 0.1 eV means little. Searching 61 defects again, with three times the random moves, found a lower state at 7 of their 183 stable charges (4%).", "notes": ["In our tests on a few gas molecules, the frozen core of this PAW file for P made P 2p shifts about 8% larger than all-electron ΔSCF's in PySCF."], "lines": [{"line": "P 2p", "atom": "P1", "which": "the defect's own P", "neighbours_in_r²SCAN": "1 N at 1.54 Å and 3 O at 1.58 to 1.59 Å", "Bader_charge_in_r²SCAN_e": 3.7, "against": "the line of P_Ge(+1) in the same crystal", "shift_eV": {"r²SCAN": -2.06, "HSE06": -2.08, "PBEsol": -1.95}, "agreement_between_methods": "The three methods agree on the sign. They span 0.13 eV, or 6% of their mean size.", "parts_in_r²SCAN_eV": {"initial_state": -1.84, "screening": -0.22}, "alignment_and_images_included_in_r²SCAN_eV": -0.55, "reference_sites_in_r²SCAN": [{"neighbours": "4 O at 1.54 to 1.55 Å", "Bader_charge_e": 3.82}]}, {"line": "N 1s", "atom": "N2", "which": "the defect's own N", "neighbours_in_r²SCAN": "1 P at 1.54 Å and 1 Ge at 1.76 Å", "Bader_charge_in_r²SCAN_e": -1.88, "against": "the line of N_O(-1) in the same crystal", "shift_eV": {"r²SCAN": 1.36, "HSE06": 1.38, "PBEsol": 1.28}, "agreement_between_methods": "The three methods agree on the sign. They span 0.10 eV, or 7% of their mean size.", "parts_in_r²SCAN_eV": {"initial_state": 0.86, "screening": 0.5}, "alignment_and_images_included_in_r²SCAN_eV": 0.56, "reference_sites_in_r²SCAN": [{"neighbours": "2 Ge at 1.75 Å", "Bader_charge_e": -1.51}]}, {"line": "Ge 2p", "atom": "Ge6", "which": "the Ge whose bonds the defect changes most, or one of several such, which is on or near a site of its own, 1.8 Å from the nearest part of the defect", "neighbours_in_r²SCAN": "1 N at 1.76 Å and 3 O at 1.77 to 1.78 Å", "Bader_charge_in_r²SCAN_e": 2.44, "against": "the line of Ge in the perfect crystal", "shift_eV": {"r²SCAN": -0.62, "HSE06": -0.65, "PBEsol": -0.58}, "agreement_between_methods": "The three methods agree on the sign. They span 0.07 eV, or 11% of their mean size.", "parts_in_r²SCAN_eV": {"initial_state": -0.5, "screening": -0.12}, "alignment_and_images_included_in_r²SCAN_eV": 0.01, "reference_sites_in_r²SCAN": [{"neighbours": "4 O at 1.75 to 1.76 Å", "Bader_charge_e": 2.52}]}], "structure_in_r²SCAN": {"shape": "One P lies on a 4-fold site of Ge, with 1 N at 1.54 Å and 3 O at 1.58 to 1.59 Å. One N lies on a 2-fold site of O, with 1 P at 1.54 Å and 1 Ge at 1.76 Å. Those two atoms are 1.54 Å apart.", "largest_force_eV_per_Å": 0.02, "triplet_above_the_closed_shell_at_this_structure_and_k_point_eV": 3.96, "nearest_and_most_shifted_atoms": {"columns": "atom, x, y and z (Å from the defect's middle), Bader charge (e), and initial-state shift (eV; Ge 2p, N 1s, O 1s and P 2p) from its own site in the perfect crystal, or for one of the defect's own atoms from its reference", "rows": ["P1 0.081 0.458 -0.615 +3.70 -1.84", "N2 -0.080 -0.458 0.616 -1.88 +0.86", "O3 1.537 0.741 -1.159 -1.43 +0.49", "O4 -0.490 1.894 -0.272 -1.43 +0.50", "O5 -0.666 -0.008 -1.937 -1.44 +0.45", "Ge6 0.954 -1.776 1.153 +2.44 -0.50", "O7 2.058 -2.233 -0.160 -1.26 -0.37", "O8 -0.003 -3.168 1.681 -1.27 -0.30", "O9 1.977 -1.471 2.577 -1.26 -0.32", "Ge10 -1.423 2.370 1.182 +2.53 +0.29", "Ge11 -2.337 0.126 -2.515 +2.53 +0.31", "O12 -0.694 -0.177 3.636 -1.26 -0.05", "Ge13 2.516 0.100 -2.509 +2.54 +0.33", "O14 -2.527 1.151 1.755 -1.25 +0.04", "O15 2.505 1.152 1.732 -1.26 -0.14", "O16 -3.195 0.775 -1.139 -1.26 +0.12"]}, "references": {"N_O(-1)": "One N lies on a 2-fold site of O, with 2 Ge at 1.75 Å.", "P_Ge(+1)": "One P lies on a 4-fold site of Ge, with 4 O at 1.54 to 1.55 Å."}, "primitive_cell_Å": ["4.9873 0.0000 0.0000", "-2.4936 4.3191 0.0000", "0.0000 0.0000 5.6746"], "supercell_matrix": [[0, 1, -2], [2, -1, 0], [-3, -2, 0]], "nearest_image_Å": 12.4}, "run_times": ["r²SCAN relaxation in VASP, with core levels and a triplet's single point, 3 runs (126 atoms): 945 to 1,826 s each on 16 vCPUs (AMD EPYC).", "r²SCAN relaxation of the perfect cell in VASP, with core levels (126 atoms): 855 s on 16 vCPUs (AMD EPYC).", "r²SCAN single point in VASP, and its Bader charges in critic2, 4 runs (126 atoms): 333 to 512 s each on 16 vCPUs (AMD EPYC, Intel Xeon).", "r²SCAN single points without a core hole and with each, in VASP, from a semilocal warm-up, 5 runs (126 atoms): 513 to 832 s each on 16 vCPUs (AMD EPYC, Intel Xeon).", "HSE06 single point without a core hole, in VASP, from a semilocal warm-up, 4 runs (126 atoms): 839 to 1,956 s each on 16 vCPUs (AMD EPYC, Intel Xeon).", "HSE06 single point with a core hole, in VASP, from a semilocal warm-up, 7 runs (126 atoms): 996 to 1,705 s each on 16 vCPUs (AMD EPYC, Intel Xeon).", "PBEsol single points without a core hole and with each, in VASP, from a semilocal warm-up, 5 runs (126 atoms): 282 to 890 s each on 16 vCPUs (AMD EPYC).", "PBEsol single point without a core hole, in VASP, from a semilocal warm-up (126 atoms): 123 s on 16 vCPUs (AMD EPYC)."]}